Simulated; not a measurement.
{"formula": "CaZn3Al2", "space_group": "P6/mmm", "property": "plasma frequency and Fermi velocity", "method": {"name": "r²SCAN", "program": "The DFT code and BoltzTraP2 26.3.1", "known_error": "In our tests on 28 metals, its plasma frequencies missed the measured ones by 13% in the median and were mostly too high, most of all in the magnets Fe and FeSn, at 1.7 and 2.6 times the measured."}, "notes": ["BoltzTraP2 interpolated the bands from 171 irreducible k-points. The sums over the Fermi surface are at 300 K, without spin–orbit coupling. The plasma frequency is Drude's, unscreened. All electrons are taken to have one mean free path λ, which isn't calculated. Correlations that make electrons heavier are left out."], "structure": {"cell": {"a": 5.463, "c": 4.138}, "sites": [["Ca", "1a", 0, 0, 0], ["Zn", "3g", 0.5, 0, 0.5], ["Al", "2c", "1/3", "2/3", 0]], "relaxed_in": "r²SCAN", "starting_structure": "a calculated one from the Alexandria database"}, "values": {"plasma_frequency_eV": 5.51, "rms_fermi_velocity_1e5_m_per_s": 8.36, "resistivity_times_mean_free_path_1e-16_ohm_m2": 14.4, "lowest_plasma_frequency_eV": 5.3, "highest_plasma_frequency_eV": 5.9, "resistivity_times_mean_free_path_along_best_axis_1e-16_ohm_m2": 13.3, "resistivity_times_mean_free_path_along_worst_axis_1e-16_ohm_m2": 15.0}, "ground_state": {"method": "r²SCAN", "program": "dft", "energy_above_hull_meV_per_atom": 92, "magnetic_order": "none"}, "notes_on_the_results": {"notes": ["The plasma frequency is 5.30 eV in the ab plane and 5.90 along c, with a root mean square of 5.51. On their own k-mesh, these sums have 0.30 states per eV and atom at the Fermi level.", "The resistivity times λ is 15.0 × 10⁻¹⁶ Ω m² in the ab plane and 13.3 along c, with a harmonic mean of 14.4."]}, "run_times": {"this_property": ["r²SCAN single point with band energies, 3 runs (6 atoms, 490 k-points): from 13 s (bands at 72 k-points) to 17 s (bands at 320 k-points) on 4 vCPUs (Intel Xeon), summing to 45 s.", "BoltzTraP2, band interpolation and Boltzmann transport, 2 runs (6 atoms, 5 bands): 12 s (72 irreducible k-points) and 12 s (171 irreducible k-points) on 4 vCPUs (AMD EPYC).", "Together these used 4.6 vCPU-minutes."]}}